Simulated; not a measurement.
{"series": "Ni through sheets with one metal vacancy", "what_changes": "the sheet", "about": "These values are gathered from the members' own records, and the series may have further members that aren't given here. A pair of members is compared in the methods that have both. The methods disagree on it if two put it in opposite orders, each by more than any stated margin, and it's otherwise too close to tell if one is within that margin. Signs are counted likewise. A percentage is null where the mean size is within the margin. Agreement between methods doesn't show that they're right.", "quantities": [{"quantity": "the barrier for one neutral atom to pass through, from where it lands on the upper face (0 where it falls into the opening; a low one can hide a deep trap, as it leaves out the energy to get away), in eV", "methods_and_checks": ["Plane-wave PAW DFT in our DFT code, on a neutral, free-standing sheet. r²SCAN+rVV10 (in TaS₂ and NbS₂, rev-vdW-DF2) relaxed the minima and paths, which the learned potential PET-MAD-S 1.6 proposed, and the other functionals are single points at its structures. The barriers are unchecked, as we found no measured one for a metal's passage through a known opening. Against related measurements, mostly on supported sheets or bulk crystals, r²SCAN+rVV10 missed two of our marks. Taking a top under the free atom's energy plus 0.3 eV as passable, it gave 4 of 5 reported outcomes (3 of them inferred with DFT's help), but not the only one that was blocked, Au at bilayer silica. For K on graphene it gave a binding 46% (0.46 eV) stronger, and a height just over 7% lower, than those on graphite, against marks of 25% and 7%. It met our marks on 6 bond lengths in graphene's holes (1.2% off on average; 4 are EXAFS fits of N-doped carbon powders) and on adatoms' sites and magnetism (5 of 6 right, but not Co's site). The search can miss a lower path or minimum. A second one, with other random starts and twice the effort, moved 5 of 58 random cases' barriers by over 0.1 eV: one down by 0.4 eV (53%), and four up by 8 to 14%. Another learned potential led DFT to a barrier over 0.1 eV lower in 2 of 27 (by 4 to 5%), and to such a deeper minimum in 1 of 28 (by 7% of its binding). Cells about twice as large moved 10 barriers by 0.05 eV on average (1.5% of their mean, but 45% of the smallest), and their binding energies by up to 7%, though the cases that depend most on the k-mesh weren't among them. In 4 cases VASP, on the same structures, differed by up to 0.02 eV in the barrier (at most 8%) and up to 0.13 eV in the binding energy (29% of that one)."]}, {"quantity": "the atom's binding energy in the deepest minimum that was found at the opening with the sheet's atoms in their places, from the free atom (positive where it binds), in eV", "methods_and_checks": ["Plane-wave PAW DFT in our DFT code, on a neutral, free-standing sheet. r²SCAN+rVV10 (in TaS₂ and NbS₂, rev-vdW-DF2) relaxed the minima and paths, which the learned potential PET-MAD-S 1.6 proposed, and the other functionals are single points at its structures. The barriers are unchecked, as we found no measured one for a metal's passage through a known opening. Against related measurements, mostly on supported sheets or bulk crystals, r²SCAN+rVV10 missed two of our marks. Taking a top under the free atom's energy plus 0.3 eV as passable, it gave 4 of 5 reported outcomes (3 of them inferred with DFT's help), but not the only one that was blocked, Au at bilayer silica. For K on graphene it gave a binding 46% (0.46 eV) stronger, and a height just over 7% lower, than those on graphite, against marks of 25% and 7%. It met our marks on 6 bond lengths in graphene's holes (1.2% off on average; 4 are EXAFS fits of N-doped carbon powders) and on adatoms' sites and magnetism (5 of 6 right, but not Co's site). The search can miss a lower path or minimum. A second one, with other random starts and twice the effort, moved 5 of 58 random cases' barriers by over 0.1 eV: one down by 0.4 eV (53%), and four up by 8 to 14%. Another learned potential led DFT to a barrier over 0.1 eV lower in 2 of 27 (by 4 to 5%), and to such a deeper minimum in 1 of 28 (by 7% of its binding). Cells about twice as large moved 10 barriers by 0.05 eV on average (1.5% of their mean, but 45% of the smallest), and their binding energies by up to 7%, though the cases that depend most on the k-mesh weren't among them. In 4 cases VASP, on the same structures, differed by up to 0.02 eV in the barrier (at most 8%) and up to 0.13 eV in the binding energy (29% of that one)."], "members": [{"member": "monolayer 1H-MoSe₂", "r²SCAN+rVV10": 7.22, "HSE06+rVV10": 6.53, "rev-vdW-DF2": 7.04, "RPBE": 6.19}, {"member": "monolayer 1H-MoS₂", "r²SCAN+rVV10": 7.73, "HSE06+rVV10": 7.2, "rev-vdW-DF2": 7.44, "RPBE": 6.53}, {"member": "monolayer 1H-MoTe₂", "r²SCAN+rVV10": 6.47, "HSE06+rVV10": 5.8, "rev-vdW-DF2": 6.48, "RPBE": 5.63}, {"member": "monolayer 1H-TaS₂", "rev-vdW-DF2": 7.43, "r²SCAN+rVV10": 7.53, "RPBE": 6.7}, {"member": "monolayer 1H-WSe₂", "note": "The program couldn't confirm that the top is a first-order saddle. At the top an electronic state lies 0.09 eV under the one that the band followed. Its energy is given, though the structure isn't that state's own saddle.", "r²SCAN+rVV10": 7.0, "HSE06+rVV10": 6.42, "rev-vdW-DF2": 6.76, "RPBE": 5.9}, {"member": "monolayer 1H-WS₂", "r²SCAN+rVV10": 7.25, "HSE06+rVV10": 6.65, "rev-vdW-DF2": 7.04, "RPBE": 6.11}, {"member": "monolayer 1T-PtSe₂", "note": "The finer k-mesh moved r²SCAN+rVV10's binding energy from 7.41 to 7.86 eV, so it probably depends on the cell's size too. The finer k-mesh moved r²SCAN+rVV10's barrier from 0.16 to 0.22 eV, so it probably depends on the cell's size too.", "r²SCAN+rVV10": 7.86, "HSE06+rVV10": 6.97, "rev-vdW-DF2": 7.38, "RPBE": 6.6}], "agreement": {"margin": 0.1, "all methods": {"on_each_member's_sign": {"agree": 7, "disagree": 0}, "on_each_pair's_order": {"agree": 17, "disagree": 2, "too_close_to_tell": 2}}, "rev-vdW-DF2 against r²SCAN+rVV10": {"on_each_member's_sign": {"agree": 7, "disagree": 0}, "on_each_pair's_order": {"agree": 17, "disagree": 0, "too_close_to_tell": 4}, "mean_difference": -0.213, "mean_absolute_difference_as_percent_of_the_mean_size": 3.0, "mean_absolute_difference_in_changes_between_members_as_percent_of_their_mean_size": 32.2}, "RPBE against r²SCAN+rVV10": {"on_each_member's_sign": {"agree": 7, "disagree": 0}, "on_each_pair's_order": {"agree": 17, "disagree": 1, "too_close_to_tell": 3}, "mean_difference": -1.06, "mean_absolute_difference_as_percent_of_the_mean_size": 14.5, "mean_absolute_difference_in_changes_between_members_as_percent_of_their_mean_size": 35.7}, "HSE06+rVV10 against r²SCAN+rVV10": {"on_each_member's_sign": {"agree": 6, "disagree": 0}, "on_each_pair's_order": {"agree": 13, "disagree": 1, "too_close_to_tell": 1}, "mean_difference": -0.66, "mean_absolute_difference_as_percent_of_the_mean_size": 9.1, "mean_absolute_difference_in_changes_between_members_as_percent_of_their_mean_size": 24.0}}}]}